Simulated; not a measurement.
{"formula": "YHfRu2", "space_group": "Fm-3m", "property": "orbital make-up of the electronic states", "method": {"name": "r²SCAN, with Löwdin's projections of the states", "program": "our DFT code", "known_error": "In our tests on 61 crystals, our DFT code and VASP agreed within 0.05 eV on a centre and 1 point on a share nine times in ten, but another choice of orbitals often changes a share by 10 to 60% of itself, and typically moves a centre by 0.1 eV, or by 0.3 for an early metal's d and 0.7 for a metal's p."}, "notes": ["Our DFT code projects the states on free atoms' orbitals, made orthogonal by Löwdin's method, and our own script averages over energy, so counts and shares are approximate.", "A shell's centre is the mean energy of the middle 80% of its filled states, over all its element's atoms, and its marks are the means around their 10% and 90% points. Its count includes its share of the bonds, so a formally empty shell has one too.", "Energies are from the Fermi level, and states are counted down to −12 eV, or −17 for Y 4d and Hf 5d. A shell may have gaps between its marks, so its centre is a mean and needn't be a level. Weight in a distant band can pull a mark far out, and the centre too.", "Densities of states are of both spins, and are converged to about 5%, except beside narrow peaks and in dips. Those at the Fermi level are averaged over about 0.1 eV, so beside a steep edge they take in its tail.", "The rest of the states lies in shells that aren't named, such as most elements' outer s, or in no orbital, as between the atoms. Most metals' empty p shells aren't projected on, so their neighbours' counts and shares take in part of that weight.", "The d shell of Y is wide enough to take in part of the neighbours' states, so its weight in the filled states and at the Fermi level can be too high.", "These states are calculated without spin–orbit coupling, which would split Hf 5d."], "caution": "The crystal's structure or ground state is in some doubt; see the notes after the results.", "structure": {"cell": {"a": 6.605}, "sites": [["Y", "4a", 0, 0, 0], ["Hf", "4b", 0.5, 0.5, 0.5], ["Ru", "8c", 0.25, 0.25, 0.25]], "relaxed_in": "r²SCAN", "starting_structure": "a calculated one from the Alexandria database"}, "values": {"filled_shells": {"Y 4d": {"electrons_per_atom": 2.2, "centre_eV": -2.26, "lower_mark_eV": -3.9, "upper_mark_eV": -0.6}, "Hf 5d": {"electrons_per_atom": 2.7, "centre_eV": -2.17, "lower_mark_eV": -3.5, "upper_mark_eV": -0.7}, "Ru 4d": {"electrons_per_atom": 7.4, "centre_eV": -1.91, "lower_mark_eV": -3.3, "upper_mark_eV": -0.8}}, "states_at_the_fermi_level_per_eV_per_atom": 0.4, "mean_states_per_eV_per_atom_in_ranges_from_the_fermi_level": {"−1.5 to 0 eV": 1.27, "−0.3 to 0 eV": 0.51, "0 to 0.3 eV": 0.33, "0 to 1.5 eV": 0.33}, "shares_at_the_fermi_level_percent": {"Ru 4d": 39, "Hf 5d": 20, "Y 4d": 16, "the rest": 24}, "states_at_the_fermi_level_per_eV_per_atom_of_its_element": {"Y 4d": 0.26, "Hf 5d": 0.32, "Ru 4d": 0.31}}, "ground_state": {"method": "r²SCAN", "program": "our DFT code", "energy_above_hull_meV_per_atom": 52, "magnetic_order": "none"}, "repeats": [{"of": "the analysis of the shells", "report": ["Our own script projected VASP's r²SCAN states of our DFT code's structure on free atoms' orbitals, made orthogonal by Löwdin's method, so counts and shares are approximate.", "Filled states per atom, of the shells that this analysis covers, with their centre, and in brackets their mean energies around the 10% and the 90% mark: Y 4d, 2.2 electrons at −2.27 eV (−3.84 to −0.56); Hf 5d, 2.7 electrons at −2.16 eV (−3.46 to −0.66); Ru 4d, 7.4 electrons at −1.90 eV (−3.30 to −0.75).", "Energies are from the Fermi level, and states are counted down to −12 eV, or −17 for Y 4d and Hf 5d. A shell may have gaps between its marks, and a little weight in a distant band can pull either one far out. The d shell of Y is wide enough to take in part of its neighbours' states, so its count can be too high."]}, {"of": "the analysis of the Fermi level", "report": ["Our own script projected VASP's r²SCAN states of our DFT code's structure on free atoms' orbitals, made orthogonal by Löwdin's method, so counts and shares are approximate.", "States at the Fermi level, per eV and per atom of each element: Y 4d 0.278, Hf 5d 0.347 and Ru 4d 0.331. So the states there are 16% Y 4d, 20% Hf 5d, 39% Ru 4d and 25% in other orbitals. The d shell of Y is wide enough to take in part of its neighbours' states, so its share can be too high.", "All the states, of both spins, per eV and atom: 0.428 at the Fermi level. Below it they average 0.510 over 0.3 eV and 1.271 over 1.5 eV, and above it 0.329 and 0.327.", "Within 1.5 eV of the Fermi level, and averaged over about 0.1 eV, that density is highest (2.41) at −1.15 eV, and stays above half of that from −2.38 to −0.93 eV, which reaches beyond those 1.5 eV. It is lowest (0.21) at +0.60 eV."]}], "notes_on_the_results": {"notes": ["Within 1.5 eV of the Fermi level the density of states, per eV and atom and averaged over about 0.1 eV, is highest (2.40) at −1.15 eV. It stays above half of that from −2.38 to −0.93 eV, which reaches beyond those 1.5 eV. Within 1.5 eV of the Fermi level it is lowest (0.21) at +0.60 eV.", "The remaining notes are on the crystal's structure and ground state.", "Another structure of this formula, one from Alexandria in space group P4/mmm, lies 46 meV per atom below the crystal."]}, "run_times": {"this_property": ["Our DFT code, r²SCAN single point with density of states (4 atoms, 9×9×9 k-mesh, 17×17×17 k-mesh for the density of states): 20 s on 4 vCPUs (Intel Xeon)."]}}